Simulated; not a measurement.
{"formula": "La2Y3Ni2", "space_group": "C2/m", "property": "surface energy and work function", "of": {"face": "(0 0 1)", "termination": "half a plane of Y, with La at 1.62 Å beneath it as cut"}, "method": {"name": "r²SCAN on a slab", "program": "dft", "known_error": "In our r²SCAN tests on four faces of Fe and Ni, work functions were 0.25 to 1.0 eV too low, and Fe's mean surface energy matched measurement; other magnets' are untested."}, "notes": ["The slab was started in the crystal's magnetic order, and no other was tried at the face.", "The surface stress is rough: in our test on one face of a metal, it went from 0.8 to 1.9 N/m with the mesh and the thickness.", "The cut leaves half of one plane on each side, and a face that ends in a whole plane can have very different values.", "The cut breaks 13.1 La–Y (3.71 to 3.81 Å), 8.8 La–La (3.74 Å), 8.8 Y–Ni (2.95 Å) and 4.4 Y–Y (3.54 Å) bonds per nm², for the two new faces together.", "The slab is bare and stoichiometric. A learned potential (PET-OMat) chose its cut and starting positions, from which r²SCAN relaxed it. A reconstruction may have been missed, and no other thickness was tried."], "caution": "The crystal's structure or ground state is in some doubt; see the notes after the results.", "values": {"surface_energy_J_per_m2": 0.96, "work_function_eV": 3.03, "tensile_surface_stress_averaged_over_directions_N_per_m": 0.7, "outer_atoms_move_out_from_slab_middle_A": {"Y": -0.37}}, "structure": {"cell": {"a": 12.526, "b": 3.647, "c": 9.244, "beta": 115.44}, "sites": [["La", "4i", 0.328, 0, 0.1944], ["Y", "2a", 0, 0, 0], ["Y", "4i", 0.1174, 0, 0.4235], ["Ni", "4i", 0.3298, 0, 0.7605]], "relaxed_in": "r²SCAN", "starting_structure": "a calculated one from the Alexandria database", "slab": {"atoms": 28, "thickness_A": 16.7, "surface_cell": {"a": 3.65, "b": 12.53, "gamma": 90.0}}}, "ground_state": {"method": "r²SCAN", "program": "dft", "energy_above_hull_meV_per_atom": 30, "magnetic_order": "ferromagnetic"}, "notes_on_the_results": {"notes": ["Another cut of this face gives 0.96 J/m².", "The remaining notes are on the crystal's structure and ground state.", "DFT often gives a metal weak moments that the real one lacks, so this one's may not be real."]}, "run_times": {"this_property": ["The learned potential PET-OMat, first guess at the structure, which DFT may not use (7 atoms): 6 s on 4 vCPUs (AMD EPYC).", "The learned potential PET-OMat, screening and relaxations of candidate slabs, 3 runs (at most 96 atoms): from 20 s (1 face) to 4.5 min (14 faces) on 16 vCPUs, summing to 5.3 min.", "r²SCAN relaxation in a fixed cell, 4 runs (spin-polarised, cell with vacuum): from 2.4 min (14 atoms, 50 k-points, 5 steps) to 9.4 min (42 atoms, 16 k-points, 5 steps) on 16 vCPUs (Intel Xeon), summing to 21 min.", "r²SCAN single point, 8 runs (spin-polarised): from 79 s (14 atoms, 105 k-points, cell with vacuum) to 8.9 min (42 atoms, 30 k-points, cell with vacuum) on 16 vCPUs, summing to 34 min.", "Together these used 16 vCPU-hours.", "These runs were for 4 cuts of its faces together."]}}